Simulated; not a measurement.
{"property": "migration barrier of a dopant or an impurity", "host": "SrTiO3", "host_structure": "tetragonal", "guest": "B", "defect": "interstitial B", "charge": 3, "unpaired_electrons": 0, "choice_of_charge": "A rough first look in r²SCAN tried the charges +3, +1 and −1, and set aside +1 and −1, for which it had no lowest form that held its carriers. This one was taken as the only one left. It needn't be the stable one at a given Fermi level.", "definition": "The highest point of the lowest path that was found on which the guest can travel without end in at least one direction, counted from the defect's lowest form (a form is a relaxed local minimum), at a fixed charge and spin. As for diffusion in equilibrium, the path needn't pass through that form, though a guest that starts there has to get out of it first. The guest may take a host atom's site while that atom stays beside it (within 3.3 Å for the lowest form, unless the path has a lower one, and about 4.7 Å on the way, or 0.3 Å more in the larger cell). It leaves out the energy to form the defect, and any trapping at others.", "method": "Plane-wave PAW DFT in our DFT code, on the host's r²SCAN lattice, with the supercell fixed and all atoms free. Forms were relaxed from many starts and joined by climbing-image elastic bands, in r²SCAN at 420 eV, in 80 sites with one mean-value k-point. The search then went on from its low forms and hops in 270 sites with one mean-value k-point. In all it took 164 relaxations and 150 bands in r²SCAN. r²SCAN's barrier is from single points on the deciding structures, at 520 eV with 2×2×2 k-points. HSE06's adds to each of those the change from r²SCAN to HSE06 in the 80-site cell, where both relaxed the forms and the bands. HSE06 had no search of its own. The barrier has no spin polarisation. Single points at 420 eV, with the searches' k-points, then tested the lowest form and the highest saddle against r²SCAN's triplet and, if that lay under 2.5 eV above, against a start with opposite spins. Warnings about magnetism can come from those. A charged cell has a uniform background, and no correction, which would nearly cancel in a barrier. There is no zero-point, thermal, spin–orbit or added dispersion term.", "known_errors": "Against measured barriers of interstitials, r²SCAN missed 13 in covalent semiconductors, mostly silicon, by 0.11 eV on average (at worst 0.75 too low); 5 of H, Li and He in TiO₂, SnO₂ and In₂O₃ by 0.42 eV on average (at worst 1.15 too low); and 10 loosely measured ones, most in nitrides, by 0.43 eV on average (at worst 1.15 too low). HSE06 did about as well. None was of a halogen or in HfO₂, ZrO₂ or Al₂O₃, and a measured barrier can include trapping or be along a harder direction. The search can miss a lower form or path. A second one, with other random starts and twice the effort, moved 3 of 97 barriers by over 0.1 eV. VASP, on the same structures, came within 0.02 eV of 18 r²SCAN barriers of closed-shell defects in hosts with a gap, on average, and 0.11 at worst.", "migration_barrier_eV": {"r2SCAN": 1.87, "HSE06": 1.88}, "r2SCAN_barrier_is_for_travel": "in all three dimensions, to within about 0.05 eV", "directions": {"about": "These are r²SCAN's as relaxed, and those by extent count from form A. Directions and planes are in the conventional cell, and stand for their equivalents, which together may span more dimensions than one path does. All but the lowest had a lighter search, and so are upper bounds.", "r2SCAN_barriers_by_extent_of_travel_eV": {"along [0 0 1]": 1.88, "in all three dimensions": 1.88}}, "path": {"about": "Structures and energies here are r²SCAN's as relaxed, before the final single points, and energies count from form A. A letter stands for all of a form's copies by symmetry, and a hop may be taken either way. Up to five of the lowest forms are listed, with those on the path. Other atoms than those named may lie well off their sites.", "forms": {"A": {"r2SCAN_energy_eV": 0.0, "is": "B between the sites. Nearest to the guest are 3 O at 1.37 Å."}, "B": {"r2SCAN_energy_eV": 0.02, "is": "B between the sites. Nearest to the guest are 3 O at 1.37 Å."}, "C": {"r2SCAN_energy_eV": 0.03, "is": "B between the sites. Nearest to the guest are 3 O at 1.37 Å."}, "D": {"r2SCAN_energy_eV": 0.03, "is": "B between the sites. Nearest to the guest are 3 O at 1.37 Å."}, "E": {"r2SCAN_energy_eV": 1.49, "is": "B between the sites. Nearest to the guest are 3 O at 1.37 to 1.38 Å and 1 Ti at 2.07 Å."}, "F": {"r2SCAN_energy_eV": 1.51, "is": "B between the sites. Nearest to the guest are 3 O at 1.36 to 1.38 Å and 1 Ti at 2.07 Å."}, "G": {"r2SCAN_energy_eV": 1.52, "is": "B 0.8 Å from a site of O. Nearest to the guest are 3 O at 1.35 to 1.39 Å."}, "H": {"r2SCAN_energy_eV": 1.53, "is": "B 0.6 Å from a site of O, with a displaced O atom 1.4 Å from it. Nearest to the guest are 3 O at 1.35 to 1.39 Å."}}, "hops": [{"hop": 1, "between": ["G", "A"], "largest_moves": "O by 1.1 Å and B by 0.8 Å", "r2SCAN_energies_along_it_eV": [1.52, 1.67, 1.45, 0.23, 0.07, 0.0]}, {"hop": 2, "between": ["D", "G"], "largest_moves": "O by 1.1 Å and B by 0.8 Å", "r2SCAN_energies_along_it_eV": [0.03, 0.1, 0.39, 1.48, 1.7, 1.52]}, {"hop": 3, "between": ["D", "H"], "largest_moves": "O by 1.2 Å and B by 0.8 Å", "r2SCAN_energies_along_it_eV": [0.03, 0.08, 0.45, 1.5, 1.73, 1.59, 1.53]}, {"hop": 4, "between": ["H", "B"], "largest_moves": "O by 1.2 Å and B by 0.8 Å", "r2SCAN_energies_along_it_eV": [1.53, 1.69, 1.47, 0.39, 0.06, 0.01]}, {"hop": 5, "between": ["E", "B"], "largest_moves": "B by 1.1 Å", "r2SCAN_energies_along_it_eV": [1.49, 1.84, 1.44, 0.25, 0.03, 0.02]}, {"hop": 6, "between": ["F", "E"], "largest_moves": "O by 0.8 Å, O by 0.7 Å, O by 0.7 Å, B by 0.7 Å, O by 0.7 Å and O by 0.6 Å", "r2SCAN_energies_along_it_eV": [1.51, 1.53, 1.59, 1.52, 1.5]}, {"hop": 7, "between": ["C", "F"], "largest_moves": "B by 1.2 Å", "r2SCAN_energies_along_it_eV": [0.05, 0.11, 1.17, 1.88, 1.51, 1.52], "is_the_highest": true}], "a_sequence_of_hops_that_repeats": [1, 2, 3, 4, 5, 6, 7, 7, 6, 5, 4, 3, 2, 1], "at_the_highest_saddle": "Nearest to the guest are 3 O at 1.39 to 1.45 Å and 1 O at 2.03 Å."}, "r2SCAN_as_relaxed_by_sites_in_the_supercell_eV": {"80": 1.95, "270": 1.88, "80, for the larger cell's form and saddle": 1.99}, "structures": {"about": "The cells are the host's r²SCAN ones. The atoms are those within 4.5 Å of the guest, in Å from it, as r²SCAN relaxed them. The saddle needn't lie beside the lowest form.", "space_group": "I4/mcm (140)", "conventional_cell_ang": [[5.518, 0.0, 0.0], [0.0, 5.518, 0.0], [0.0, 0.0, 7.827]], "supercell_ang": [[-16.554, 0.0, 0.0], [0.0, 16.554, 0.0], [8.277, -8.277, -11.741]], "lowest_form": ["B 0.00 0.00 0.00", "O 1.30 -0.41 0.00", "O -0.41 1.30 0.01", "O -0.97 -0.97 -0.02", "Ti -2.43 0.60 -0.04", "Ti 0.60 -2.44 -0.04", "Sr 0.67 0.65 2.37", "Sr 0.66 0.65 -2.38", "O 0.57 -2.18 1.96", "O -2.19 0.56 1.96", "O -2.24 0.61 -1.93", "O 0.61 -2.24 -1.93", "O 2.18 2.19 0.03", "Ti 0.71 3.35 -0.02", "Ti 3.40 0.64 -0.03", "Sr -2.19 -2.22 1.98", "Sr -2.20 -2.22 -2.04", "O -0.65 -3.75 0.02", "O 0.54 3.23 -1.93", "O -3.76 -0.64 0.01", "O 3.23 0.56 -1.94", "O 3.24 0.53 1.97", "O 0.52 3.26 1.97", "O -3.36 2.16 0.05", "O 2.14 -3.37 0.05", "O -0.79 -0.79 -3.88", "O -0.77 -0.77 3.97", "Sr -2.19 3.35 2.03", "Sr -2.19 3.34 -2.05", "Ti -2.19 0.57 3.88"], "highest_saddle": ["B 0.00 0.00 0.00", "O -0.18 -1.30 0.46", "O 1.05 0.28 -0.89", "O -1.24 0.42 -0.63", "O 0.70 0.58 1.81", "Ti -0.54 -1.20 -1.72", "Sr -0.67 2.37 0.69", "Sr 2.46 -1.02 0.66", "Ti -0.49 -0.87 2.58", "O -1.92 0.47 2.38", "O 0.79 -2.43 -1.80", "Ti 2.30 1.98 -1.32", "O 2.49 2.14 0.52", "O -2.02 -2.18 -1.67", "Sr -3.26 -0.88 0.58", "O -0.52 -0.54 -3.38", "O 0.82 3.17 -1.39", "O 1.03 -2.17 2.69", "Sr -0.50 -3.75 0.59", "Ti 2.22 1.90 2.48", "O -1.76 -2.26 2.55", "O -3.31 2.05 0.53", "Sr -0.50 2.00 -3.35", "O 3.75 0.57 -1.39", "O -1.92 3.31 -1.45", "Ti -3.37 1.99 -1.38", "Sr 2.31 -0.90 -3.37", "O 2.18 -3.55 0.50", "O 0.90 3.33 2.48", "O 2.12 1.69 -3.34", "O 3.56 0.42 2.46", "O 3.57 -2.19 -1.47", "O -0.38 -0.63 4.39"]}, "warnings_in_any_run_including_those_set_aside": {"cutoff_below_recommended": "The cutoff of 420 eV is below the recommended 500 eV.", "lost_moment": "An atom or the cell lost its initial magnetic moment.", "neb_end_point": "The last end point is at least 0.028 eV higher than another geometry on the same side of the energy maximum, so the barrier from this end point is underestimated."}, "run_times": ["a first look at one charge, with several r²SCAN relaxations side by side, in our DFT code (81 atoms): 255 s on 16 vCPUs (AMD EPYC).", "a stretch of the search, which is many r²SCAN relaxations and elastic bands, in our DFT code, 7 runs (81 to 271 atoms): 3,947 to 7,028 s each on 16 vCPUs (AMD EPYC).", "r²SCAN single point, in our DFT code, 2 runs (81 atoms): 18 to 23 s each on 16 vCPUs (AMD EPYC).", "r²SCAN single point, at the higher cutoff and on the finer mesh, in our DFT code, 7 runs (271 atoms): 329 to 450 s each on 16 vCPUs (AMD EPYC).", "relaxations in r²SCAN and then in HSE06, in our DFT code, 3 runs (81 atoms): 74 to 80 s each on 16 vCPUs (AMD EPYC).", "elastic bands in r²SCAN and then in HSE06, with their ends' relaxations, in our DFT code, 4 runs (81 atoms): 416 to 510 s each on 16 vCPUs (AMD EPYC).", "HSE06 single point, in our DFT code (81 atoms): 73 s on 16 vCPUs (AMD EPYC).", "r²SCAN single points that test a closed shell against spin-polarised states, in our DFT code, 3 runs (81 to 271 atoms): 57 to 518 s each on 16 vCPUs (AMD EPYC, Intel Xeon)."]}